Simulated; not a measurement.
{"formula": "AuGaO2", "space_group": "P6_3/mmc", "property": "refractive index and optical absorption", "method": {"name": "r²SCAN by independent particles, moved to HSE06's gap, without excitons, local fields, phonons or spin–orbit coupling", "program": "dft", "known_error": "In our tests on 54 crystals with direct gaps over 1.2 eV, it missed the refractive index measured below the gap by 3% on average, while Abbe numbers were about a quarter too high, and absorption near the edge was often only half the measured."}, "notes": ["If p, d or f levels of Au form a band edge, spin–orbit coupling mixes them, which can brighten a weak or forbidden transition, though not one that parity forbids, and can shrink the spread between polarisations.", "The onsets share the error of HSE06's gap. In our tests on 31 oxides and halides of Zn, Cd, Ga, In, Ge, Sn or Sb, HSE06's gap was nearly always narrower than the measured one, by 0.55 eV on average."], "caution": "Some of these results are doubtful; see the notes after them.", "values": {"refractive_index_at_long_wavelengths": 2.6, "electronic_permittivity": 6.77, "refractive_index_at_589_nm": 2.85, "refractive_index_at_589_nm_by_polarisation": {"across c": 3.06, "along c": 2.39}, "birefringence_at_long_wavelengths": 0.426, "birefringence_at_589_nm": 0.664, "abbe_number": null, "onset_of_direct_absorption_at_1_per_μm_eV": 2.79, "onset_above_band_gap_eV": 1.74, "onset_of_direct_absorption_at_10_per_μm_eV": 3.08, "direct_absorption_at_589_nm_per_μm": 0, "efficiency_of_an_ideal_solar_cell_0.5_μm_thick_by_direct_absorption_percent": 2.0}, "structure": {"cell": {"a": 3.003, "c": 12.32}, "sites": [["Au", "2c", "1/3", "2/3", 0.25], ["Ga", "2a", 0, 0, 0], ["O", "4f", "1/3", "2/3", 0.0802]], "relaxed_in": "r²SCAN", "starting_structure": "a calculated one from the Materials Project"}, "ground_state": {"method": "r²SCAN", "program": "dft", "energy_above_hull_meV_per_atom": 3, "magnetic_order": "none"}, "notes_on_the_results": {"notes": ["Every transition is moved up by 0.59 eV, which makes the least direct gap 2.69 eV, as in HSE06. The band gap in HSE06 is 1.05 eV, and without phonons nothing is absorbed between the two.", "The transition across r²SCAN's least direct gap, at Γ, is forbidden or nearly so: its Kane energy 2|p|²/m is under 0.01 eV. The first transition at that point whose mean Kane energy is 1 eV or more lies 1.72 eV higher.", "Some polarisation reaches 1 per μm at 2.78 eV, and at 3.13 eV all of them do, a spread of 0.35 eV. By axis, it is first reached at 2.78 eV across c and 3.13 eV along c.", "Up to 10 eV, the mean ε₂, smoothed, has peaks of 11 at 4.2 eV and 5.5 at 6.0 eV.", "The mean index rises by 0.2827 from 656 to 486 nm, for an Abbe number of 6.6, which doesn't count, since the crystal absorbs at or near those wavelengths.", "Sunlight (AM1.5G) offers 45.8 mA/cm² above the band gap of 1.05 eV, of which a film 500 nm thick on a mirror, with no reflection at its front, absorbs 3.2 by direct transitions. With only the radiative loss of a perfect absorber with that gap, a film's efficiency would be 2.0%. With so indirect a gap a real film also absorbs with a phonon's help, as silicon does, and could be far more efficient.", "Spin–orbit coupling, which is left out, narrows the least direct gap by 0.29 eV, and may move the onsets by as much.", "The remaining notes are on the crystal's structure and ground state.", "In r²SCAN, a gap as narrow as this crystal's is often half the real one, or less."]}, "run_times": {"this_property": ["HSE06 single point with band energies (8 atoms, 243 k-points, bands at 3 k-points): 12 s on 16 vCPUs (AMD EPYC 9R45).", "r²SCAN single point with independent-particle optics, 2 runs (8 atoms, 432 k-points): 8 s (1 k-point for the optics, 12 empty bands) and 4.0 min (23 empty bands) on 4 vCPUs (AMD EPYC).", "Together these used 20 vCPU-minutes."]}}